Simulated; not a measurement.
{"formula": "Rb2YGaSi4O12", "space_group": "C2/c", "property": "relaxed structure and formation energy", "method": {"name": "r²SCAN", "program": "dft", "known_error": "On oxides and halides in our tests, it missed measured formation enthalpies by 0.07 eV per atom and volumes by 1% on average. Its competing phases and elements may have used any of our builds. Put on one zero, their energies agreed within 0.13 meV per atom in nine of ten, but about one magnetic run in fifty ended in another state."}, "notes": ["A learned potential took the relaxation's first steps, and DFT finished it. No distortion of lower symmetry was looked for, except any that an order of spins or orbitals brings, so the crystal may be unstable against one.", "The hull is built from a list of measured and predicted phases of these elements, in the same method. Most of those were relaxed by a learned potential and then loosely by DFT, which in a few left the potential's cell as it was.", "In our tests the cohesive energies of 22 transition metals missed by 0.4 eV per atom on average, and a compound carries its elements' errors in proportion.", "A label such as Rb1 counts that element's sites, in the structure's order.", "Our list of phases has no other structure of this formula, so none was compared.", "The gap in r²SCAN is typically 20 to 30% too narrow, by our tests."], "structure": {"cell": {"a": 26.933, "b": 7.27, "c": 14.881, "beta": 123.23}, "sites": [["Rb", "8f", 0.0352, 0.2341, 0.4537], ["Rb", "8f", 0.191, 0.006, 0.9654], ["Y", "8f", 0.2312, 0.2178, 0.7503], ["Ga", "8f", 0.0696, 0.2017, 0.7253], ["Si", "8f", 0.0623, 0.2732, 0.922], ["Si", "8f", 0.1198, 0.1402, 0.161], ["Si", "8f", 0.1634, 0.4758, 0.2973], ["Si", "8f", 0.1686, 0.4707, 0.5102], ["O", "8f", 0.0054, 0.3298, 0.6204], ["O", "8f", 0.0667, 0.1384, 0.8405], ["O", "8f", 0.0724, 0.0081, 0.1632], ["O", "8f", 0.0928, 0.1569, 0.0327], ["O", "8f", 0.0981, 0.4639, 0.9411], ["O", "8f", 0.1132, 0.3425, 0.2031], ["O", "8f", 0.1416, 0.3107, 0.7733], ["O", "8f", 0.1734, 0.2927, 0.5777], ["O", "8f", 0.1786, 0.4044, 0.4138], ["O", "8f", 0.1878, 0.0749, 0.2272], ["O", "8f", 0.2124, 0.3623, 0.0763], ["O", "8f", 0.2228, 0.4807, 0.2968]], "relaxed_in": "r²SCAN", "before_relaxation": {"source": "a measured one from the Crystallography Open Database", "space_group": "C2/c", "cell": {"a": 26.92, "b": 7.28, "c": 14.863, "beta": 123.27}, "sites": [["Rb", "8f", 0.0344, 0.237, 0.4516], ["Rb", "8f", 0.1911, 0.0043, 0.9649], ["Y", "8f", 0.2313, 0.2181, 0.7502], ["Ga", "8f", 0.0699, 0.2012, 0.7257], ["Si", "8f", 0.0622, 0.2723, 0.9223], ["Si", "8f", 0.1196, 0.1398, 0.161], ["Si", "8f", 0.1631, 0.4763, 0.2965], ["Si", "8f", 0.1686, 0.4722, 0.5105], ["O", "8f", 0.0056, 0.3281, 0.622], ["O", "8f", 0.0676, 0.1406, 0.8412], ["O", "8f", 0.073, 0.009, 0.1662], ["O", "8f", 0.0915, 0.1559, 0.0325], ["O", "8f", 0.0984, 0.4624, 0.9436], ["O", "8f", 0.1132, 0.3418, 0.2025], ["O", "8f", 0.1411, 0.3114, 0.7715], ["O", "8f", 0.1739, 0.2936, 0.5781], ["O", "8f", 0.1777, 0.407, 0.4133], ["O", "8f", 0.1875, 0.0742, 0.2258], ["O", "8f", 0.2126, 0.3622, 0.077], ["O", "8f", 0.2226, 0.4807, 0.2965]]}}, "values": {"formation_energy_eV_per_atom": -2.957, "energy_above_hull_meV_per_atom": 0, "cohesive_energy_eV_per_atom": 6.02, "band_gap_eV": 4.93, "gap_is_direct": true, "least_direct_gap_eV": 4.93, "density_g_per_cm3": 3.46, "volume_Å3_per_atom": 15.23, "magnetic_order": "none", "dimensions_of_bonding": 3, "is_polar": false, "nearest_neighbours_Å": {"Si–O": 1.6, "Ga–O": 1.81, "Y–O": 2.22, "Rb–O": 2.84}, "neighbours": {"Rb1": "10 O at 2.84 to 3.60 Å [1 more O at 4.02 Å]", "Rb2": "10 O at 2.93 to 3.55 Å and 1 Ga at 3.56 Å [1 more O at 3.83 Å]", "Y": "7 O at 2.22 to 2.70 Å [distorted YO₇ pentagonal bipyramid]", "Ga": "4 O at 1.81 to 1.84 Å [GaO₄ tetrahedron, angles 103 to 115°]", "Si1, Si2, Si3 and Si4": "4 O at 1.60 to 1.67 Å [SiO₄ tetrahedron, angles 103 to 117°]", "O1 and O3": "1 Si at 1.61 to 1.62 Å, 1 Ga at 1.81 to 1.83 Å (Si–O–Ga 123 to 140°) and 2 Rb at 2.93 to 3.34 Å", "O2": "1 Si at 1.61 Å, 1 Ga at 1.82 Å (Si–O–Ga 128°) and 2 Rb at 2.96 and 3.53 Å", "O4": "2 Si at 1.62 and 1.63 Å (152° apart) and 2 Rb at 3.14 and 3.48 Å", "O5": "2 Si at 1.62 and 1.66 Å (136° apart) and 1 Rb at 2.84 Å", "O6": "2 Si at 1.63 and 1.65 Å (130° apart) and 1 Rb at 3.44 Å", "O7": "1 Si at 1.63 Å, 1 Ga at 1.84 Å (Si–O–Ga 132°), 1 Y at 2.70 Å and 1 Rb at 3.27 Å", "O8 and O11": "1 Si at 1.60 Å, 1 Y at 2.22 to 2.24 Å and 2 Rb at 2.93 to 3.15 Å", "O9": "2 Si at 1.63 and 1.67 Å (139° apart) and 2 Rb at 3.03 and 3.05 Å", "O10": "1 Si at 1.60 Å, 2 Y at 2.36 and 2.52 Å and 1 Rb at 3.55 Å", "O12": "1 Si at 1.61 Å, 2 Y at 2.25 and 2.35 Å and 1 Rb at 2.99 Å"}, "shortest_distances_of_other_pairs_Å": {"Si–Si": 2.97, "Ga–Si": 3.03, "Y–Si": 3.19, "Rb–Si": 3.57, "Y–Y": 3.77}, "lowest_mixture_of_other_formulas": [{"formula": "Rb2Ga2Si3O10", "space_group": "C2", "share_of_atoms": 0.283, "formation_energy_eV_per_atom": -2.653, "structure_is_by_analogy": true}, {"formula": "Y2Si2O7", "space_group": "C2/m", "share_of_atoms": 0.275, "formation_energy_eV_per_atom": -3.505, "structure_is_from": "the Materials Project"}, {"formula": "Rb2Si2O5", "space_group": "P2_1/c", "share_of_atoms": 0.225, "formation_energy_eV_per_atom": -2.729, "structure_is_by_analogy": true}, {"formula": "RbGaSi3O8", "space_group": "P-1", "share_of_atoms": 0.217, "formation_energy_eV_per_atom": -2.796, "structure_is_by_analogy": true}], "energy_above_that_mixture_meV_per_atom": -22}, "measured": ["Measured at an unlisted temperature: a = 26.920 Å, b = 7.280 Å, c = 14.863 Å and β = 123.27° (Lee et al., Inorganic Chemistry, 2008; COD 4304854). The relaxed volume is 0.1% larger. In the measured cell, the relaxed fractional coordinates put every atom within 0.04 Å of its measured place.", "Measured: volume 15.22 Å³/atom (293 K, diffraction)."], "notes_on_the_results": {"notes": ["Through its 7 O, Y shares edges with 2 Y and 1 Si, and corners with 1 Ga and 5 Si. Through its 4 O, Ga shares corners with 1 Y and 4 Si. Through its 4 O, each Si shares an edge with 0 to 1 Y, and corners with 0 to 2 Y, 0 to 2 Ga and 2 Si (Si–O–Si 130 to 152°). That count leaves out Rb.", "The formation energy is relative to bcc Rb, hcp Y (ferromagnetic in r²SCAN, unlike the real metal; the moments lower that metal by about 40 meV per Y atom), α-Ga, diamond Si and O₂ molecules.", "The relaxed crystal is itself among the listed phases, one from the Materials Project, and the Materials Project or the COD lists a sample in its space group.", "No moments survive from a start with parallel spins.", "The band gap is direct, at Γ."]}, "run_times": {"relaxation_and_ground_state": ["The learned potential PET-MAD, first guess at the structure, which DFT may not use (80 atoms): 32 s on 4 vCPUs (AMD EPYC).", "r²SCAN single point, 2 runs (80 atoms): 28 s (40 k-points) and 30 s (12 k-points, spin-polarised) on 16 vCPUs (AMD EPYC).", "r²SCAN relaxation (80 atoms, 12 k-points, 7 steps): 29 s on 16 vCPUs (AMD EPYC).", "r²SCAN single point with band energies, 2 runs (80 atoms, 12 k-points): 23 s (bands at 11 k-points) and 43 s (bands at 33 k-points) on 16 vCPUs (AMD EPYC).", "Together these used 43 vCPU-minutes."]}}